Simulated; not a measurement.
{"formula": "CrNiB3", "space_group": "Cmcm", "property": "surface energy and work function", "of": {"face": "(1 1 0)", "termination": "Cr, with Ni at 0.40 Å beneath it as cut"}, "method": {"name": "r²SCAN on a slab", "program": "dft", "known_error": "In our r²SCAN tests on four faces of Fe and Ni, work functions were 0.25 to 1.0 eV too low, and Fe's mean surface energy matched measurement; other magnets' are untested."}, "notes": ["The slab was started in the crystal's magnetic order, and no other was tried at the face.", "The surface stress is rough: in our test on one face of a metal, it went from 0.8 to 1.9 N/m with the mesh and the thickness.", "The moments are sizes, for each element's outermost atoms, however deep those lie. Each is within a sphere whose radius is about 0.4 of its atom's shortest bond, so a change in that bond at the face changes the value by that alone.", "The cut breaks 45.8 Cr–B (2.27 to 2.34 Å), 22.9 Ni–B (2.12 to 2.19 Å), 15.3 Cr–Cr (2.91 to 3.03 Å) and 7.6 Ni–Ni (2.60 Å) bonds per nm², for the two new faces together.", "The slab is bare and stoichiometric. A learned potential (PET-OMat) chose its cut and starting positions, from which r²SCAN relaxed it. A reconstruction may have been missed, and no other thickness was tried.", "The remaining notes are on the crystal's structure and ground state.", "r²SCAN puts the magnetic metals Cr, Fe and Co too low in energy beside many of their compounds, so one that has been made can seem unstable, most of all where that element is among its competing phases.", "r²SCAN can give a metal moments that are too large, or that the real one lacks, and can choose the wrong order."], "values": {"surface_energy_J_per_m2": 2.68, "work_function_eV": 4.52, "tensile_surface_stress_averaged_over_directions_N_per_m": -0.1, "outer_atoms_move_out_from_slab_middle_A": {"Cr": -0.12}, "moment_within_spheres_of_topmost_atoms_μB": {"Cr": 2.75}, "their_moment_within_spheres_in_the_crystal_μB": {"Cr": 1.75}}, "structure": {"cell": {"a": 3.032, "b": 17.439, "c": 2.959}, "sites": [["Cr", "4c", 0, 0.0719, 0.25], ["Ni", "4c", 0, 0.7932, 0.25], ["B", "4c", 0, 0.3778, 0.25], ["B", "4c", 0, 0.4751, 0.25], ["B", "4c", 0, 0.6744, 0.25]], "relaxed_in": "r²SCAN", "starting_structure": "a calculated one, made by putting other elements into a structure from the Materials Project or the Crystallography Open Database and relaxing it with the learned potential PET-OMat", "slab": {"atoms": 80, "thickness_A": 11.9, "surface_cell": {"a": 2.96, "b": 17.7, "gamma": 90.0}}}, "ground_state": {"method": "r²SCAN", "program": "dft", "energy_above_hull_meV_per_atom": 6, "magnetic_order": "antiferromagnetic"}, "notes_on_the_results": {"notes": ["Another cut of this face gives 2.74 J/m²."]}, "run_times": {"this_property": ["The learned potential PET-OMat, first guess at the structure, which DFT may not use (20 atoms): 9 s on 4 vCPUs (Intel Xeon).", "The learned potential PET-OMat, screening and relaxations of candidate slabs, 5 runs: from 39 s (at most 96 atoms, 1 face) to 4.0 min (at most 170 atoms, 8 faces) on 16 vCPUs, summing to 8.2 min.", "r²SCAN relaxation in a fixed cell, 4 runs (spin-polarised, cell with vacuum): from 19 s (20 atoms, 156 k-points, 4 steps) to 3.4 min (80 atoms, 39 k-points, 6 steps) on 16 vCPUs, summing to 7.5 min.", "r²SCAN single point, 7 runs (spin-polarised): from 28 s (20 atoms, 1,368 k-points) to 2.9 min (80 atoms, 76 k-points, cell with vacuum) on 16 vCPUs, summing to 9.2 min.", "Together these used 6.6 vCPU-hours.", "These runs were for 4 cuts of its faces together."]}}